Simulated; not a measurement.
{"formula": "Na2GaAlTe4", "space_group": "I-4", "property": "effective masses", "method": {"name": "r²SCAN+rVV10 without spin–orbit coupling or phonons, as the bare bands' conductivity masses, averaged over each edge's carriers at 300 K", "program": "The DFT code and BoltzTraP2 26.3.1", "known_error": "In our tests against HSE06 with spin–orbit coupling, r²SCAN's mean masses were 8% off for the electrons of 12 semiconductors and 13% off for the holes of nine, which were mostly too light."}, "notes": ["A carrier's mass is the harmonic mean over directions.", "The distance to the next band is the least at one k-point, among the states within 0.1 eV of the edge.", "Spin–orbit coupling on its heavy atoms can change the masses markedly.", "Coordinates of k are in the reciprocal axes of the conventional cell.", "The remaining notes are on the crystal's structure and ground state.", "The gap in r²SCAN+rVV10 is typically 20 to 30% too narrow, by our tests.", "With spin–orbit coupling a gap in r²SCAN+rVV10 is usually too narrow, so it needn't be nearer the real one than the gap without."], "structure": {"cell": {"a": 7.18, "c": 10.204}, "sites": [["Na", "2a", 0, 0, 0], ["Na", "2c", 0, 0.5, 0.25], ["Ga", "2b", 0, 0, 0.5], ["Al", "2d", 0, 0.5, 0.75], ["Te", "8g", 0.196, 0.2487, 0.627]], "relaxed_in": "r²SCAN+rVV10", "starting_structure": "a calculated one from the Alexandria database"}, "values": {"electron_mass_mₑ": 1.0, "electron_masses_by_direction_mₑ": {"in the ab plane": 1.4, "along c": 0.65}, "electron_density_of_states_mass_mₑ": 1.1, "effective_density_of_conduction_states_at_300_K_per_cm3": 2.7e+19, "conduction_bottom_at": "zone-boundary point k = (0, 0, 1)", "distance_to_the_next_conduction_band_eV": 0.91, "hole_mass_mₑ": 0.58, "hole_masses_by_direction_mₑ": {"in the ab plane": 0.87, "along c": 0.34}, "hole_density_of_states_mass_mₑ": 0.59, "effective_density_of_valence_states_at_300_K_per_cm3": 1.1e+19, "valence_top_at": "Γ", "distance_to_the_next_valence_band_eV": 0.48}, "ground_state": {"method": "r²SCAN+rVV10", "program": "dft", "energy_above_hull_meV_per_atom": 15, "magnetic_order": "none"}, "run_times": {"this_property": ["r²SCAN+rVV10 single point with band energies, 2 runs (8 atoms, 4×4×4 k-mesh): 16 s (bands at 34 k-points) and 20 s (bands at 49 k-points) on 4 vCPUs (Intel Xeon).", "r²SCAN+rVV10 single point with band energies, 4 runs (8 atoms, 4×4×4 k-mesh): from 14 s to 26 s (both of those: bands at 320 k-points) on 16 vCPUs, summing to 81 s.", "BoltzTraP2, band interpolation and Boltzmann transport (8 atoms, 3 bands, 440 irreducible k-points): 11 s on 4 vCPUs (AMD EPYC).", "Together these used 25 vCPU-minutes."]}}